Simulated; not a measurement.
{"formula": "Pt3Cu2Ag", "space_group": "P-3m1", "property": "relaxed structure and formation energy", "method": {"name": "r²SCAN", "program": "our DFT code", "known_error": "On alloys and other crystals with few anions or none in our tests, it missed measured formation enthalpies by 0.05 eV per atom and volumes by 1.5% on average. Its competing phases and elements may have used any of our builds. Put on one zero, their energies agreed within 0.13 meV per atom in nine of ten, but about one magnetic run in fifty ended in another state."}, "notes": ["A learned potential took the relaxation's first steps, and DFT finished it. No distortion of lower symmetry was looked for, except any that an order of spins or orbitals brings, so the crystal may be unstable against one.", "The values with spin–orbit coupling rest on a further run, with no atom moved. All the others leave it out. In our tests on six compounds, our DFT code and VASP differed by 0.01 eV per atom on average in the coupling's effect on the formation energy.", "The hull is built from a list of measured and predicted phases of these elements, in the same method. Most of those were relaxed by a learned potential and then loosely by DFT, which in a few left the potential's cell as it was.", "In our tests the cohesive energies of 22 transition metals missed by 0.4 eV per atom on average, and a compound carries its elements' errors in proportion.", "The states at the Fermi level are averaged over about 0.1 eV.", "A label such as Pt1 counts that element's sites, in the structure's order.", "The formation energy is relative to fcc Pt, fcc Cu and fcc Ag.", "Our list of phases has no other structure of this formula, so none was compared."], "values": {"formation_energy_eV_per_atom": -0.146, "energy_above_hull_meV_per_atom": 4, "cohesive_energy_eV_per_atom": 4.76, "band_gap_eV": 0.0, "states_at_fermi_level_per_eV_per_atom": 0.39, "unenhanced_sommerfeld_coefficient_mJ_per_K2_per_mol_of_atoms": 0.92, "density_g_per_cm3": 15.74, "volume_Å3_per_atom": 14.42, "magnetic_order": "none", "formation_energy_with_spin_orbit_eV_per_atom": -0.135, "band_gap_with_spin_orbit_eV": 0.0, "states_at_fermi_level_with_spin_orbit_per_eV_per_atom": 0.4, "dimensions_of_bonding": 3, "is_polar": false, "nearest_neighbours_Å": {"Pt–Cu": 2.63, "Ag–Ag": 2.75}, "neighbours": {"Pt1": "6 Cu at 2.64 Å and 6 Pt at 2.75 Å [cuboctahedron]", "Pt2": "3 Cu at 2.63 Å, 6 Pt at 2.75 Å and 3 Ag at 2.89 Å [cuboctahedron]", "Cu": "6 Pt (3 at 2.63 and 3 at 2.64 Å) and 6 Cu at 2.75 Å [cuboctahedron]", "Ag": "6 Ag at 2.75 Å and 6 Pt at 2.89 Å [cuboctahedron]"}, "lowest_mixture_of_other_formulas": [{"formula": "PtCu", "space_group": "R-3m", "share_of_atoms": 0.667, "formation_energy_eV_per_atom": -0.184, "structure_is_from": "the Materials Project"}, {"formula": "PtAg", "space_group": "R-3m", "share_of_atoms": 0.333, "formation_energy_eV_per_atom": -0.082, "structure_is_from": "the Materials Project"}], "energy_above_that_mixture_meV_per_atom": 4}, "structure": {"cell": {"a": 2.749, "c": 13.223}, "sites": [["Pt", "1a", 0, 0, 0], ["Pt", "2d", "1/3", "2/3", 0.3174], ["Cu", "2d", "1/3", "2/3", 0.8408], ["Ag", "1b", 0, 0, 0.5]], "relaxed_in": "r²SCAN", "before_relaxation": {"source": "a calculated one from the Open Quantum Materials Database", "space_group": "P-3m1", "cell": {"a": 2.773, "c": 13.32}, "sites": [["Pt", "1a", 0, 0, 0], ["Pt", "2d", "1/3", "2/3", 0.3178], ["Cu", "2d", "1/3", "2/3", 0.8406], ["Ag", "1b", 0, 0, 0.5]]}}, "notes_on_the_results": {"notes": ["No lower state came from starting with parallel spins."]}, "run_times": {"relaxation_and_ground_state": ["The learned potential PET-MAD, first guess at the structure, which DFT may not use (6 atoms): 14 s on 4 vCPUs (AMD EPYC).", "Our DFT code, r²SCAN single point, 5 runs (6 atoms): from 7 s (441 k-points, light settings) to 13 s (972 k-points) on 4 vCPUs (AMD EPYC), summing to 52 s.", "Our DFT code, r²SCAN relaxation (6 atoms, 576 k-points, 4 steps): 14 s on 4 vCPUs (AMD EPYC).", "Our DFT code, r²SCAN single point with band energies (6 atoms, 576 k-points, bands at 231 k-points): 19 s on 4 vCPUs (AMD EPYC).", "Our DFT code, r²SCAN single point with density of states (6 atoms, 324 k-points, 2,592-point k-mesh for the density of states): 16 s on 4 vCPUs (AMD EPYC).", "Our DFT code, r²SCAN+SOC single point with density of states (6 atoms, 324 k-points, 2,592-point k-mesh for the density of states): 19 s on 16 vCPUs (AMD EPYC).", "Together these used 13 vCPU-minutes."]}}